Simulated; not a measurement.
{"formula": "Ti3In", "space_group": "Pm-3m", "property": "magnetic ground state among collinear orders", "method": {"name": "r²SCAN", "program": "dft", "known_error": "On metals with no moment on V to Ni or in an f shell in our tests, it told rightly whether a magnet has a net moment or is an antiferromagnet in 4 of 7, gave moments to 7 of 18 that have no magnetic order, and made weak magnets' moments several times too large. Its competing phases and elements may have used any of our builds. Put on one zero, their energies agreed within 0.13 meV per atom in nine of ten, but about one magnetic run in fifty ended in another state."}, "notes": ["The moments are spins alone, and a site's is that within a sphere whose radius is about 0.4 of its atom's shortest bond.", "The polarisation is averaged over about 0.1 eV.", "r²SCAN can give a metal moments that are too large, or that the real one lacks, and can choose the wrong order."], "caution": "Some of these results are doubtful; see the notes after them.", "structure": {"cell": {"a": 4.213}, "sites": [["Ti", "3c", 0, 0.5, 0.5], ["In", "1a", 0, 0, 0]], "relaxed_in": "r²SCAN", "starting_structure": "a calculated one from the Open Quantum Materials Database"}, "values": {"magnetic_order": "ferromagnetic", "kind_of_order_is_decided_in_this_method": true, "net_moment_μB_per_formula_unit": 4.62, "magnetisation_T": 0.72, "site_moments_μB": {"Ti": 1.25, "In": -0.07}, "spin_polarisation_at_fermi_level_percent": 27, "list_of_orders": [{"order": "parallel spins", "energy_meV_per_magnetic_atom": 0}, {"order": "spins opposed in all of the Ti–Ti pairs at 2.98 Å and 1/3 at 4.21 Å (0.8 μB on only 2/3 of the Ti)", "energy_meV_per_magnetic_atom": 32}, {"order": "spins opposed in half of the Ti–Ti pairs at 2.98 Å and all at 4.21 Å (0.9 μB on Ti)", "energy_meV_per_magnetic_atom": 33}, {"order": "spins opposed in 1/4 of the Ti–Ti pairs at 2.98 Å and half at 4.21 Å", "energy_meV_per_magnetic_atom": 35}]}, "ground_state": {"method": "r²SCAN", "program": "dft", "energy_above_hull_meV_per_atom": 0}, "notes_on_the_results": {"notes": ["By their coarse meshes of k-points, the list's energies can be several meV off.", "This is the lowest state found from seven collinear starts. The list's distances and energies, per Ti, are from rougher runs with fewer k-points, on the structure relaxed from parallel spins. With the two compared states relaxed and with the full k-points, the best other state (spins opposed in 2/3 of the pairs at 2.98 Å and 2/9 at 4.21 Å) lies 22 meV per Ti higher. The list leaves out further states, from +43 up.", "The best other state has relaxed into a structure that differs from the ground state's by a strain of up to 2.1%. A start with parallel spins that is relaxed from there reaches no clearly lower form."]}}